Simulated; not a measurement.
{"formula": "K3NaPd2F9", "space_group": "P-3m1", "property": "magnetic ground state among collinear orders", "method": {"name": "r²SCAN", "program": "dft", "known_error": "On insulators without a U in our tests, it told rightly whether a magnet has a net moment or is an antiferromagnet in 124 of 135, missed measured ordered moments by 0.4 μB on average, and gave an order to 9 of 22 that really have none. Its competing phases and elements may have used any of our builds. Put on one zero, their energies agreed within 0.13 meV per atom in nine of ten, but about one magnetic run in fifty ended in another state."}, "notes": ["The moments are spins alone, and a site's is that within a sphere whose radius is about 0.4 of its atom's shortest bond.", "A label such as F2 counts that element's sites, in the structure's order."], "caution": "Some of these results are doubtful; see the notes after them.", "values": {"magnetic_order": "antiferromagnetic", "kind_of_order_is_decided_in_this_method": true, "net_moment_μB_per_formula_unit": 0.0, "site_moments_μB": {"Pd": [0.89, -0.89], "F2": [0.08, -0.08, 0.06, -0.06]}, "list_of_orders": [{"order": "spins opposed in 2/3 of the Pd–Pd pairs at 4.21 Å, 1/3 at 6.00 Å and none at 7.31 Å", "energy_meV_per_magnetic_atom": -23}, {"order": "the ground state's order (spins opposed in 2/3 of the Pd–Pd pairs at 4.21 Å, 2/3 at 6.00 Å and none at 7.31 Å)", "energy_meV_per_magnetic_atom": -23}, {"order": "spins opposed in 1/3 of the Pd–Pd pairs at 4.21 Å, 1/3 at 6.00 Å and 2/3 at 7.31 Å", "energy_meV_per_magnetic_atom": -15.1}, {"order": "spins opposed in 1/3 of the Pd–Pd pairs at 4.21 Å, 2/3 at 6.00 Å and 2/3 at 7.31 Å", "energy_meV_per_magnetic_atom": -14.9}, {"order": "parallel spins", "energy_meV_per_magnetic_atom": 0}, {"order": "spins opposed in all of the Pd–Pd pairs at 4.21 Å, none at 6.00 Å and all at 7.31 Å", "energy_meV_per_magnetic_atom": 95}]}, "structure": {"cell": {"a": 5.969, "c": 7.308}, "sites": [["K", "1a", 0, 0, 0], ["K", "2d", "1/3", "2/3", 0.3517], ["Na", "1b", 0, 0, 0.5], ["Pd", "2d", "1/3", "2/3", 0.8365], ["F", "3e", 0.5, 0, 0], ["F", "6i", 0.1708, 0.8292, 0.6764]], "relaxed_in": "r²SCAN", "starting_structure": "a calculated one from the Alexandria database"}, "ground_state": {"method": "r²SCAN", "program": "dft", "energy_above_hull_meV_per_atom": 18}, "notes_on_the_results": {"notes": ["By their coarse meshes of k-points, the list's energies can be several meV off.", "Spins are opposed in 2/3 of the Pd–Pd pairs at 4.19 Å and in 2/3 at 5.97 Å. The spins form alternating (110) layers, 3.0 Å apart. The pairs that F bridges at over 140° are Pd–F–Pd at 4.19 Å (180°), 2/3 opposed.", "This is the lowest state found from 11 collinear starts. The list's distances and energies, per Pd, are from rougher runs with fewer k-points, on the structure relaxed from parallel spins. With the two compared states relaxed and with the full k-points, this state lies 70 meV per Pd below parallel spins. The order that is lowest in the list has no final run to set against this one, so the pattern of the opposed spins is in doubt. The list leaves out further states, from −12.4 up. In the list, the states at −15.1, −14.9, 0 and +95 are metals.", "In its magnetic order, a distortion strains the crystal by up to 1.8% and shifts atoms by up to 0.07 Å, which is averaged out in the structure that is given. Before that averaging, Pd has 6 F at 1.99 to 2.12 Å.", "Without a U, the gap in r²SCAN of a compound with moments on an open d shell can be several times too narrow."]}}